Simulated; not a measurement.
{"material": "amorphous Y₇₀La₃₀ oxynitride with 36% N", "family": "amorphous high-κ oxides", "design": {"base": "Y", "second": "La", "second_percent": 30, "third": null, "third_percent": 0, "fourth": null, "fourth_percent": 0, "nitrogen": 36}, "nominal_atomic_percent": {"La": 13.21, "N": 20.15, "O": 35.82, "Y": 30.82}, "method": "One cell of this glass, which learned potentials quenched from the melt and DFT then relaxed. One cell's values scatter about the glass's. Springs kept the hot anions from pairing. So fast a quench leaves more disorder than a real glass has, and the composition may really crystallise or unmix. VASP then calculated the cells in r²SCAN+rVV10 at one k-point, without spin. A cell counts as relaxed if no force is over 0.15 eV/Å. A learned potential proposes how the ions follow a strain or a field, and directions in which it slides are pinned. That can leave one cell's modulus a fifth too high. The moduli are Voigt's averages, an upper bound. Neighbours are counted within 1.32 times the cation's usual distance to its three nearest anions, and their means are over the cations. The mean bond length averages each kind of bond's median. The formation energy is from the elements' crystals and molecules, whose runs had their own cutoff and k-meshes, with no correction. The electrons' responses are plain r²SCAN's. The spectrum is of independent electrons on a finer mesh, with the empty bands raised by HSE06's shift. Tauc's line is fitted where α is 30,000 to 200,000 per cm, and no gap is given where it ends well below the cells' lowest transitions. The index is at 633 nm, from ε∞ in a finite field, with that spectrum's dispersion.", "check_against_measurements": {"summary": "Against measurements on dense films and bulk glasses of oxides and oxynitrides, this method's mean error, and its root-mean-square error in a change, were: density 1% low and 5% (45 cases); Young's modulus 18% low and 21% (29 cases); index 1% high and 3% (34 cases); dielectric constant κ 3% low and 37% (76 cases); Tauc gap 13% low and 23% (31 cases, and 1 with no value). Over amorphous materials of all sorts, they were 1% high and 2% for 50 bond lengths, and 1% high and 13% for 53 coordination numbers. No formation energy or thermal conductivity was compared.", "properties": {"density": {"bar": "met", "least_change_taken_as_resolved": "12%"}, "Young's modulus": {"bar": "missed, with an error in a change of 21% (23% among films), against a bar of 11% and 64% for predicting no change", "least_change_taken_as_resolved": "26%"}, "refractive index": {"bar": "missed, with an error in a change of 4.1% among films, against a bar of 3.5% and 19% for predicting no change", "least_change_taken_as_resolved": "7%"}, "dielectric constant κ": {"bar": "missed, with an error in a change of 37% (45% among films), against a bar of 15% and 90% for predicting no change", "least_change_taken_as_resolved": "57%"}, "Tauc gap": {"bar": "missed, with an error in a change of 23%, against a bar of 9% and 39% for predicting no change", "least_change_taken_as_resolved": "26%"}, "mean bond length": {"bar": "missed, with an error in a change of 2.7% among films, against a bar of 2% and 22% for predicting no change", "least_change_taken_as_resolved": "4%"}, "mean coordination number": {"bar": "missed, with an error in a change of 13% (15% among films), against a bar of 10% and 69% for predicting no change", "least_change_taken_as_resolved": "17%"}}}, "known_limit": "In the comparison with measurements, five of nine films with much La or Zr had a calculated κ of 1.6 to 1.8 times the measured one, though two of LaLuO₃ had a third too little. So a rise in κ that comes from adding either may not be real.", "atoms_in_the_cell": {"La": 13, "N": 20, "O": 36, "Y": 31}, "density_g_per_cm3": 5.36, "mean_coordination": 5.432, "mean_bond_length_angstrom": 2.35, "formation_energy_ev_per_atom": -2.855, "static_dielectric_constant": 26.169, "refractive_index": 2.303, "tauc_gap_ev": 3.043, "electronic_dielectric_constant": 4.949, "hse06_gap_between_levels_at_gamma_ev": 2.413, "failures": ["It gave no elastic constants. They came out unstable, which this method's noise can cause."], "structure_from_the_learned_potential": {"cubic_cell_side_angstrom": 11.92, "positions_angstrom": {"La": [[11.782, 5.086, 4.064], [3.109, 7.264, 3.956], [9.523, 5.075, 7.359], [9.356, 9.513, 1.761], [11.781, 8.466, 6.657], [3.449, 9.018, 7.106], [2.646, 0.545, 1.424], [3.144, 3.403, 3.984], [6.378, 4.883, 10.01], [10.153, 9.494, 9.55], [3.715, 11.508, 4.769], [7.763, 0.723, 2.767], [0.228, 0.514, 7.249]], "N": [[7.36, 7.166, 3.396], [9.303, 7.36, 8.626], [10.985, 0.748, 5.305], [7.479, 4.727, 0.823], [4.334, 5.34, 2.826], [0.37, 1.294, 0.934], [5.746, 6.885, 8.911], [3.176, 10.476, 0.195], [9.453, 4.781, 4.963], [10.667, 8.944, 4.728], [1.576, 4.175, 10.909], [7.528, 10.317, 9.339], [4.046, 9.842, 9.123], [4.053, 1.76, 5.443], [8.648, 4.131, 9.741], [4.749, 7.186, 5.563], [5.243, 10.243, 6.34], [9.849, 11.311, 2.99], [10.789, 10.424, 7.441], [9.436, 1.282, 10.534]], "O": [[0.548, 10.266, 10.436], [4.395, 3.948, 8.848], [7.999, 8.662, 5.958], [4.415, 9.184, 3.359], [2.083, 5.217, 5.067], [4.717, 0.127, 2.635], [7.933, 0.854, 5.124], [6.76, 3.381, 3.521], [6.192, 1.458, 7.902], [2.834, 7.24, 11.389], [7.191, 1.766, 0.643], [4.808, 4.48, 11.649], [11.816, 7.352, 10.896], [3.858, 1.125, 9.788], [0.791, 3.099, 3.325], [1.565, 3.003, 7.731], [10.693, 4.535, 0.325], [11.636, 5.214, 8.834], [3.146, 3.003, 1.252], [9.241, 7.375, 0.191], [7.288, 10.69, 1.332], [1.75, 8.996, 5.163], [5.205, 4.295, 5.934], [10.186, 6.315, 2.822], [9.732, 10.539, 11.67], [10.487, 2.594, 7.654], [5.72, 8.215, 0.408], [1.564, 11.729, 3.384], [0.715, 1.027, 9.659], [1.212, 5.686, 1.93], [0.114, 8.787, 1.702], [11.455, 6.163, 6.176], [2.436, 6.546, 7.977], [9.606, 2.479, 2.953], [7.995, 3.298, 6.845], [2.574, 11.796, 7.413]], "Y": [[11.452, 1.094, 3.114], [0.395, 9.861, 3.593], [3.444, 3.064, 10.679], [1.485, 9.032, 11.903], [8.956, 3.098, 11.787], [5.709, 11.271, 8.323], [4.657, 8.241, 10.47], [5.99, 5.489, 4.295], [3.576, 1.979, 7.639], [11.313, 6.705, 1.086], [8.746, 4.458, 2.839], [2.535, 11.348, 9.788], [9.886, 6.086, 10.359], [9.562, 10.893, 5.426], [5.832, 3.425, 1.459], [11.32, 0.205, 11.242], [6.111, 8.785, 4.806], [1.196, 5.03, 7.043], [9.194, 7.228, 4.675], [6.27, 2.329, 5.826], [11.898, 3.062, 9.438], [5.07, 10.083, 1.504], [7.898, 11.637, 11.226], [7.276, 6.92, 1.166], [4.501, 5.747, 7.373], [9.535, 2.424, 5.413], [8.465, 2.081, 8.608], [3.225, 5.471, 0.917], [0.704, 3.476, 1.002], [1.455, 6.161, 9.989], [7.374, 8.345, 8.061]]}}, "structure_relaxed_by_dft": {"cubic_cell_side_angstrom": 11.884, "positions_angstrom": {"La": [[11.826, 5.162, 4.079], [3.162, 7.241, 3.889], [9.505, 5.084, 7.326], [9.321, 9.462, 1.755], [11.809, 8.457, 6.66], [3.428, 9.094, 7.093], [2.623, 0.587, 1.499], [3.181, 3.39, 4.001], [6.256, 4.63, 9.78], [10.105, 9.53, 9.48], [3.706, 11.442, 4.729], [7.724, 0.73, 2.787], [0.201, 0.537, 7.233]], "N": [[7.37, 7.174, 3.356], [9.238, 7.388, 8.544], [10.92, 0.756, 5.336], [7.434, 4.701, 0.822], [4.422, 5.286, 2.742], [0.357, 1.279, 1.007], [5.76, 6.741, 8.841], [3.07, 10.515, 0.241], [9.459, 4.791, 4.894], [10.691, 8.91, 4.78], [1.435, 4.206, 10.944], [7.525, 10.361, 9.309], [4.102, 9.767, 9.149], [4.024, 1.725, 5.448], [8.66, 4.122, 9.709], [4.802, 7.177, 5.48], [5.26, 10.22, 6.357], [9.798, 11.235, 3.027], [10.767, 10.421, 7.424], [9.573, 1.335, 10.45]], "O": [[0.569, 10.236, 10.336], [4.111, 3.915, 8.701], [7.996, 8.713, 5.926], [4.445, 9.199, 3.315], [2.212, 5.198, 5.151], [4.749, 0.158, 2.628], [7.887, 0.84, 5.148], [6.76, 3.301, 3.48], [6.269, 1.516, 7.947], [2.792, 7.194, 11.348], [7.212, 1.738, 0.552], [4.723, 4.328, 11.495], [11.716, 7.337, 10.851], [3.965, 1.073, 9.695], [0.772, 3.11, 3.416], [1.481, 2.923, 7.69], [10.527, 4.44, 0.786], [11.572, 5.183, 8.81], [3.046, 3.007, 1.249], [9.16, 7.322, 0.207], [7.262, 10.67, 1.306], [1.791, 8.949, 5.087], [5.216, 4.287, 5.861], [10.221, 6.445, 2.859], [9.742, 10.547, 11.639], [10.447, 2.607, 7.601], [5.62, 8.18, 0.38], [1.567, 11.687, 3.443], [0.937, 1.151, 9.791], [1.254, 5.715, 1.969], [0.114, 8.76, 1.675], [11.485, 6.152, 6.192], [2.397, 6.592, 7.96], [9.54, 2.407, 2.98], [7.959, 3.344, 6.816], [2.528, 11.644, 7.398]], "Y": [[11.385, 1.056, 3.161], [0.393, 9.81, 3.574], [3.238, 2.977, 10.576], [1.456, 8.997, 11.839], [8.911, 3.103, 11.74], [5.686, 11.3, 8.363], [4.637, 8.064, 10.374], [6.072, 5.429, 4.231], [3.473, 1.925, 7.599], [11.28, 6.655, 1.073], [8.891, 4.47, 2.701], [2.58, 11.289, 9.816], [9.744, 6.165, 10.28], [9.513, 10.831, 5.461], [5.818, 3.393, 1.425], [11.371, 0.206, 11.23], [6.133, 8.792, 4.747], [1.212, 4.981, 7.073], [9.193, 7.221, 4.678], [6.249, 2.312, 5.835], [11.751, 3.035, 9.435], [5.047, 10.081, 1.434], [7.93, 11.651, 11.215], [7.173, 6.882, 1.138], [4.428, 5.75, 7.233], [9.473, 2.451, 5.362], [8.481, 2.052, 8.543], [3.213, 5.398, 0.875], [0.667, 3.444, 1.109], [1.389, 6.156, 9.952], [7.305, 8.371, 8.005]]}}, "run_times": ["melt and quench on the learned potential PET-MAD-S 1.6 (with VASP's single points, to correct its pressure), 6 runs (100 to 102 atoms): 3,888 to 6,386 s each on 4 vCPUs (AMD EPYC, Intel Xeon).", "r²SCAN+rVV10 relaxation in VASP, 6 runs (100 to 102 atoms): 418 to 2,338 s each on 16 vCPUs (AMD EPYC, Intel Xeon).", "r²SCAN response to a field in VASP, 4 runs (100 to 102 atoms): 3,455 to 3,855 s each on 16 vCPUs (AMD EPYC, Intel Xeon).", "r²SCAN+rVV10 force constants in VASP, 4 runs (100 to 102 atoms): 683 to 1,527 s each on 16 vCPUs (AMD EPYC, Intel Xeon).", "r²SCAN+rVV10 elastic constants in VASP, with no result: 1,825 s on 16 vCPUs (Intel Xeon).", "HSE06 levels in VASP, 4 runs (100 to 102 atoms): 303 to 659 s each on 16 vCPUs (AMD EPYC).", "r²SCAN optical spectrum in VASP, 4 runs (100 to 102 atoms): 1,145 to 2,679 s each on 16 vCPUs (AMD EPYC).", "r²SCAN+rVV10 elastic constants in VASP, 5 runs (100 to 102 atoms): 980 to 1,911 s each on 16 vCPUs (AMD EPYC, Intel Xeon)."]}